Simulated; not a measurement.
{"formula": "CrMnAl2", "space_group": "P4mm", "property": "magnetic ground state among collinear orders", "method": {"name": "r²SCAN", "program": "dft", "known_error": "On metals of V to Ni other than oxides and halides in our tests, it told rightly whether a magnet has a net moment or is an antiferromagnet in 82 of 96, made strong magnets' net moments 14% too large on average, and gave moments to 13 of 22 that have no magnetic order. Its competing phases and elements may have used any of our builds. Put on one zero, their energies agreed within 0.13 meV per atom in nine of ten, but about one magnetic run in fifty ended in another state."}, "notes": ["The moments are spins alone, and a site's is that within a sphere whose radius is about 0.4 of its atom's shortest bond.", "A label such as Al1 counts that element's sites, in the structure's order.", "The polarisation is averaged over about 0.1 eV.", "Moments that are too large can reverse the polarisation's sign, as they do in iron.", "r²SCAN puts the magnetic metals Cr, Fe and Co too low in energy beside many of their compounds, so one that has been made can seem unstable, most of all where that element is among its competing phases.", "In our tests r²SCAN made most magnetic metals' net moments too large, a few by over half. A weak moment can be several times too large, and even a large one may not be real."], "caution": "Some of these results are doubtful; see the notes after them.", "structure": {"cell": {"a": 3.072, "c": 5.847}, "sites": [["Cr", "1a", 0, 0, 0], ["Mn", "1b", 0.5, 0.5, 0.2351], ["Al", "1a", 0, 0, 0.4792], ["Al", "1b", 0.5, 0.5, 0.7567]], "relaxed_in": "r²SCAN", "starting_structure": "a calculated one from the Alexandria database"}, "values": {"magnetic_order": "ferrimagnetic", "kind_of_order_is_decided_in_this_method": true, "net_moment_μB_per_formula_unit": 0.72, "magnetisation_T": 0.15, "site_moments_μB": {"Cr": -2.21, "Mn": 3.11, "Al1": -0.06}, "spin_polarisation_at_fermi_level_percent": 35, "list_of_orders": [{"order": "the ground state's order (spins opposed in all of the Cr–Mn pairs at 2.57 Å, all at 4.97 Å and none of the Mn–Mn pairs at 6.61 Å)", "energy_meV_per_magnetic_atom": 0}, {"order": "spins opposed in all of the Cr–Mn pairs at 2.57 Å, none at 4.97 Å and all of the Mn–Mn pairs at 6.61 Å", "energy_meV_per_magnetic_atom": 61}, {"order": "spins opposed in all of the Cr–Mn pairs at 2.57 Å and none at 4.97 Å (3.0 μB on only half of the Mn)", "energy_meV_per_magnetic_atom": 195}]}, "ground_state": {"method": "r²SCAN", "program": "dft", "energy_above_hull_meV_per_atom": 156}, "notes_on_the_results": {"notes": ["By their coarse meshes of k-points, the list's energies can be several meV off.", "Spins are opposed in all of the Cr–Mn pairs at 2.57 Å and in none of the Cr–Cr pairs at 3.07 Å.", "This is the lowest state found from ten collinear starts. The list's distances and energies, per Cr or Mn atom, are from rougher runs with fewer k-points, on the structure relaxed from parallel spins. Some spins of a parallel start turned over by themselves, so there is no relaxed parallel state to compare with. The list leaves out further states, from +202 up."]}}